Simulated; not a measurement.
{"formula": "BaMg3Pt", "space_group": "Pm-3m", "property": "magnetic moments under pressure", "method": {"name": "r²SCAN, from cells of slightly less and more volume with the shape and atoms relaxed, at 0 K", "program": "dft", "known_error": "In our tests of r²SCAN on three strongly magnetic metals, the net moment's fall with pressure was within 12% of the measured one in two of them, but three times too small in YFe₂, and in 29 crystals whose d ln m/d ln V was 1 or more, another meta-GGA found no magnetic order in half, and typically differed by a factor of two in the rest."}, "notes": ["The values leave out spin–orbit coupling.", "The remaining notes are on the crystal's structure and ground state.", "r²SCAN can give a metal moments that are too large, or that the real one lacks, and can choose the wrong order."], "structure": {"cell": {"a": 5.151}, "sites": [["Ba", "1a", 0, 0, 0], ["Mg", "3c", 0, 0.5, 0.5], ["Pt", "1b", 0.5, 0.5, 0.5]], "relaxed_in": "r²SCAN", "starting_structure": "a calculated one from the Alexandria database"}, "values": {"log_moment_slope_with_log_volume": 0.62, "hydrostatic_bulk_modulus_GPa": 45.2}, "ground_state": {"method": "r²SCAN", "program": "dft", "energy_above_hull_meV_per_atom": 33, "magnetic_order": "ferromagnetic"}, "notes_on_the_results": {"notes": ["With 2% less and more volume (steps of 0.02 in ln V), and the shape and atoms relaxed, in the same magnetic order, the pressure changes by +0.94 and −0.87 GPa, which is a bulk modulus of 45.2 GPa.", "The integral of the spin density's size, which is 0.19 μB per atom, changes by −1.25% when squeezed and by +1.24% when stretched, so d ln m/d ln V is 0.62. The net moment changes by +0.004 and −0.003 μB per formula unit."]}, "run_times": {"this_property": ["r²SCAN relaxation in a fixed cell, 3 runs (5 atoms, 686 k-points, spin-polarised, 1 step): 4 to 10 s each on 16 vCPUs, summing to 20 s."]}}